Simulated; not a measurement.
{"formula": "MgTiAu2", "space_group": "Fm-3m", "property": "Bader charges", "method": {"name": "r²SCAN, with Bader's analysis of the density", "program": "our DFT code", "known_error": "In our tests on over 100 crystals, our DFT code's and VASP's mean charges of an element differed by 0.01 e in the median, and by about 0.3 e at most, in perchlorates, where our DFT code's match a calculation with all the electrons."}, "notes": ["A Bader charge is not an oxidation state: in a salt it's usually smaller, and in an alloy it also counts how the atoms share the space.", "Our own script averages the atoms' charges, and gives any maximum of the density on a bond between two like atoms of a non-metal or metalloid to those atoms.", "Electrons between the atoms, as in an electride, count as an atom's unless the density has a maximum there.", "The values leave out spin–orbit coupling."], "structure": {"cell": {"a": 6.494}, "sites": [["Mg", "4a", 0, 0, 0], ["Ti", "4b", 0.5, 0.5, 0.5], ["Au", "8c", 0.25, 0.25, 0.25]], "relaxed_in": "r²SCAN", "starting_structure": "a calculated one from the Alexandria database"}, "values": {"mean_charges_e": {"Mg": 1.62, "Ti": 1.52, "Au": -1.57}, "mean_basin_volumes_Å3": {"Mg": 5.5, "Ti": 10.6, "Au": 26.2}}, "ground_state": {"method": "r²SCAN", "program": "our DFT code", "energy_above_hull_meV_per_atom": 42, "magnetic_order": "none"}, "run_times": {"this_property": ["Our DFT code, r²SCAN single point with Bader charges (4 atoms, 3,456 k-points): 11 s on 4 vCPUs (AMD EPYC)."]}}